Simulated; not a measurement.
{"property": "hyperfine couplings of a paramagnetic defect, as ESR and ENDOR would see them", "host": "α-Al₂O₃", "formula": "Al2O3", "defect": "C on a site of Al next to a vacancy of O", "symbol": "C_Al–v_O", "charge": 0, "spin_S": "1/2", "method": "Every coupling is calculated by DFT, and not measured, in the plane-wave PAW program VASP 6.6.1 (a patched build), with the tensors as in Szász, Hornos, Marsman and Gali (Phys. Rev. B 88, 075202). Each is under its method's name: the screened hybrid HSE06; DD-PBE0, an unscreened hybrid with a share of 1/ε∞ = 0.322 of exact exchange (with ε∞ from r²SCAN in our DFT code); the meta-GGA r²SCAN; or the GGA PBEsol. With less exact exchange a trapped carrier tends to spread further. The cell has 190 sites, on r²SCAN's lattice from our DFT code, with the Γ point alone, a cutoff of 400 eV and the PAW files Al_GW, C and O. The starting structure and the spin came from an earlier search over sites, shapes and spins, in r²SCAN and HSE06 in our DFT code. HSE06 relaxed it at that spin, aiming at forces under 0.05 eV/Å. Each method was then made self-consistent at that one structure and spin, from HSE06's orbitals. The contact term includes VASP's perturbative term for the core's polarisation at C and O, which VASP finds with a GGA's potential in every method. It leaves out the frozen core's polarisation at Al. The calculation is scalar-relativistic, with no spin–orbit coupling, and so has no g shift and no orbital term. It has no vibrations either. Nuclear spins, moments and abundances are from EasySpin's table, after Stone (IAEA INDC(NDS)-0658 and 0650).", "lab_check": "For nuclei other than transition-metal guests' own, the method passed its check against 73 measured couplings of 45 centres: HSE06's median error in a coupling's size was 7%, with 65 within 30%. DD-PBE0's was 7%, r²SCAN's 10% and PBEsol's 19%. HSE06's median error in 16 measured quadrupole couplings' sizes was 8%, and 58 of 71 centres had the point group of their source's model. Signs weren't checked, and many of the measured values were read from abstracts or from others' tables. Another 8 measured centres have no finished calculation.", "known_error": "In tests in HSE06 on a few centres, the largest coupling of the atom with the most spin changed by up to 7% in a cell twice as large (5 centres, in SiC, AlN, Si₃N₄ and HfO₂), by up to 3% with a higher cutoff and finer grids (9 centres), and by under 1% when relaxed further (10). In the first two of those tests, weaker couplings changed by up to 11% and 6%. All of those were at the Γ point. For five more centres in smaller cells of InGaZnO₄, In₂O₃ and ZnO, three of them at a mean-value point, the higher cutoff and finer grids changed none by over 4%. In narrower gaps the spin reaches further, and the errors are larger: for Se⁺ in Si, in PBEsol, 512 sites on a mesh changed the nearest Si's coupling by about 20%, and a weaker one by over a factor of two. Each PAW file was tested on a few small radicals or free ions, against all-electron X2C in PySCF in the same functional, with the coupling's operator by our own code. Each isotope below has VASP's error in a for the worst test with s-like spin, and for the worst with pure p or d spin, whose a comes from polarisation alone, where there was such a test. Those errors are percentages of the all-electron HSE06 value, and a positive one lies on the side away from zero. With p or d spin, much of r²SCAN's and PBEsol's difference from HSE06 in a is this error in the core's treatment, so b and the atoms' spins compare the functionals more fairly. The field gradients weren't tested in that way. Quadrupole couplings of B, Zn, Ga, Ge and In may be somewhat off. Searching 61 defects again, with three times the random moves, found a lower state at 7 of their 183 stable charges (4%).", "definitions": "Couplings are for H = S·A·I, with the state's whole spin S, and include the sign of the isotope's magnetic moment. The isotropic part a is the contact term. The axial part b is half of the dipolar principal value of largest size, so an axial tensor has a + 2b along its axis and a − b across it. At g = 2, 28.0 MHz splits a line by 1 mT. Vzz is the electric field gradient's principal value of largest size, and η is |Vxx − Vyy|/|Vzz|. In the methods other than HSE06, b and Vzz are from the principal values whose axes lie nearest to HSE06's. An atom's spin is the net spin, in electrons, of all the space that is nearer to it than to any other atom, so a vacancy's is shared among its neighbours. The parts by angular momentum are those within its PAW sphere, which misses much of a diffuse orbital and can take in some of a neighbour's. Places are in Å from the defect's middle. They and the axes are in the Cartesian frame of the primitive cell below. A small v is a vacancy.", "notes": ["In the search this charge was never the lowest, at any Fermi level in the gap, so it would be seen only out of equilibrium, as after light or irradiation.", "The quadrupole coupling of Al may be somewhat too small, through its PAW file."], "structure_in_HSE06": {"in_words": "One C lies between the sites, with 2 O at 1.47 Å and 1 Al at 2.23 Å. A 6-fold site of Al is empty, 1.09 Å from the C. A 4-fold site of O is empty, 1.34 Å from the C. The two empty sites are 1.86 Å apart.", "atoms_as_element_x_y_z_spin": ["C 0.48 -0.22 -0.07 0.75", "O 1.70 0.44 0.41 0.04", "O 0.91 -0.57 -1.44 0.05", "Al 0.34 -1.97 1.29 0.04", "O -0.55 2.42 0.50 0.02", "Al -2.19 -0.48 -0.99 0.00", "O 0.98 2.11 -1.83 0.00", "Al -2.26 -0.56 1.86 0.00", "O -1.35 0.80 -1.85 0.02", "Al 2.71 -0.64 -0.85 0.00", "O -2.80 -1.77 0.47 0.00", "O 2.02 -1.97 0.53 0.04", "O -2.81 0.65 0.44 0.00", "Al 0.16 0.89 -2.91 0.00", "O -1.21 -1.91 2.56 0.00"]}, "spin_on_all_atoms_by_element": {"HSE06": {"Al": 0.06, "C": 0.76, "O": 0.18}, "DD-PBE0": {"Al": 0.06, "C": 0.76, "O": 0.17}, "r²SCAN": {"Al": 0.06, "C": 0.76, "O": 0.18}, "PBEsol": {"Al": 0.08, "C": 0.71, "O": 0.21}}, "isotopes": {"¹³C": {"I": "1/2", "γ/2π_MHz/T": 10.708, "natural_abundance_percent": 1.07, "tests_on_radicals": {"with s-like spin": {"all_electron_a_in_HSE06_MHz": 288, "VASP's_error_percent": {"HSE06": 1, "r²SCAN": 9, "PBEsol": 5}}, "with pure p spin": {"all_electron_a_in_HSE06_MHz": 83.2, "VASP's_error_percent": {"HSE06": 5, "r²SCAN": 40, "PBEsol": 19}}, "VASP's_error_in_b_in_HSE06_percent": 3}}, "²⁷Al": {"I": "5/2", "γ/2π_MHz/T": 11.103, "Q_barn": 0.1466, "natural_abundance_percent": 100.0, "tests_on_radicals": {"with s-like spin": {"all_electron_a_in_HSE06_MHz": 640, "VASP's_error_percent": {"HSE06": -1, "r²SCAN": -5, "PBEsol": 0}}, "with pure p spin": {"all_electron_a_in_HSE06_MHz": -118, "VASP's_error_percent": {"HSE06": 4, "r²SCAN": 11, "PBEsol": -4}}, "VASP's_error_in_b_in_HSE06_percent": 0}}, "¹⁷O": {"I": "5/2", "γ/2π_MHz/T": -5.774, "Q_barn": -0.0256, "natural_abundance_percent": 0.038, "tests_on_radicals": {"with s-like spin": {"all_electron_a_in_HSE06_MHz": -275, "VASP's_error_percent": {"HSE06": 3, "r²SCAN": 15, "PBEsol": 6}}, "with pure p spin": {"all_electron_a_in_HSE06_MHz": -58.8, "VASP's_error_percent": {"HSE06": 5, "r²SCAN": 69, "PBEsol": 19}}, "VASP's_error_in_b_in_HSE06_percent": 2}}}, "about_the_shells": "No symmetry was imposed on the runs. The approximate point group has those of the crystal's operations that keep the nearby atoms within 0.07 Å (0.2 Å in a flexible network, if its bonds match), and the main spins and their couplings within 15%, in HSE06 or on a mesh if one was run. Spins and tensors are averaged over it, since the supercell and its k-point often have less symmetry than the defect. Where they split like nuclei by more than that, the group found is too low. A shell is the nuclei of one element that lie about as far from the defect's middle and whose principal values match within about 5% of the largest, by symmetry or by chance. Its values are their mean, and its place, neighbours and axis are those of one of them. Only the defect's own atoms, those with the most spin and the most strongly coupled are given, and none that lies nearly as close to the defect's image in the next cell. The values are for one frozen structure, whose spin can be gathered on fewer atoms than ESR finds. A real centre that hops or tunnels between like distortions shows their average, and one on another of the host's sites may differ.", "approximate_point_group": "C1", "shells": [{"nucleus": "¹³C", "count": 1, "role": "the defect's own and the one with the most spin in HSE06", "place_Å": "0.48 -0.22 -0.07", "neighbours": "2 O at 1.47 Å and 1 Al at 2.23 Å", "spin_on_each_atom": {"HSE06": 0.755, "DD-PBE0": 0.764, "r²SCAN": 0.756, "PBEsol": 0.711}, "spin_in_its_sphere_in_HSE06": {"s": 0.047, "p": 0.428}, "isotropic_a_MHz": {"HSE06": 243, "DD-PBE0": 256, "r²SCAN": 312, "PBEsol": 193}, "core's_part_of_a_in_HSE06_MHz": -93.4, "axial_b_MHz": {"HSE06": 83.5, "DD-PBE0": 84.3, "r²SCAN": 87.0, "PBEsol": 77.5}, "principal_values_in_HSE06_MHz": [410, 160, 158], "axis_of_b_in_HSE06": "-0.51 0.82 -0.26"}, {"nucleus": "²⁷Al", "count": 1, "place_Å": "0.34 -1.97 1.29", "from_the_nearest_atom_with_the_most_spin_Å": 2.23, "neighbours": "5 O at 1.85 to 2.00 Å and 1 C at 2.23 Å", "spin_on_each_atom": {"HSE06": 0.042, "DD-PBE0": 0.041, "r²SCAN": 0.038, "PBEsol": 0.044}, "spin_in_its_sphere_in_HSE06": {"s": 0.008, "p": 0.014, "d": 0.006}, "isotropic_a_MHz": {"HSE06": 75.8, "DD-PBE0": 73.3, "r²SCAN": 71.8, "PBEsol": 87.9}, "axial_b_MHz": {"HSE06": 7.35, "DD-PBE0": 7.33, "r²SCAN": 6.97, "PBEsol": 7.31}, "principal_values_in_HSE06_MHz": [90.6, 68.7, 68.3], "axis_of_b_in_HSE06": "-0.10 0.78 -0.62", "quadrupole_coupling_eQVzz/h_MHz": {"HSE06": -4.08, "DD-PBE0": -4.14, "r²SCAN": -3.86, "PBEsol": -3.9}, "η_in_HSE06": 0.92}, {"nucleus": "¹⁷O", "count": 1, "place_Å": "2.02 -1.97 0.53", "from_the_nearest_atom_with_the_most_spin_Å": 2.41, "neighbours": "4 Al at 1.80 to 2.03 Å", "spin_on_each_atom": {"HSE06": 0.039, "DD-PBE0": 0.038, "r²SCAN": 0.04, "PBEsol": 0.043}, "spin_in_its_sphere_in_HSE06": {"s": 0.002, "p": 0.028}, "isotropic_a_MHz": {"HSE06": -16.3, "DD-PBE0": -17.0, "r²SCAN": -18.7, "PBEsol": -13.3}, "core's_part_of_a_in_HSE06_MHz": 4.85, "axial_b_MHz": {"HSE06": -6.43, "DD-PBE0": -6.33, "r²SCAN": -6.76, "PBEsol": -6.84}, "principal_values_in_HSE06_MHz": [-29.2, -10.0, -9.68], "axis_of_b_in_HSE06": "0.93 -0.33 0.18", "quadrupole_coupling_eQVzz/h_MHz": {"HSE06": 2.72, "DD-PBE0": 2.74, "r²SCAN": 2.62, "PBEsol": 2.51}, "η_in_HSE06": 0.56}, {"nucleus": "¹⁷O", "count": 1, "place_Å": "0.91 -0.57 -1.44", "from_the_nearest_atom_with_the_most_spin_Å": 1.47, "neighbours": "1 C at 1.47 Å and 3 Al at 1.90 to 2.21 Å", "spin_on_each_atom": {"HSE06": 0.047, "DD-PBE0": 0.046, "r²SCAN": 0.048, "PBEsol": 0.051}, "spin_in_its_sphere_in_HSE06": {"s": 0.001, "p": 0.025}, "isotropic_a_MHz": {"HSE06": -10.1, "DD-PBE0": -10.5, "r²SCAN": -18.0, "PBEsol": -5.38}, "core's_part_of_a_in_HSE06_MHz": 5.09, "axial_b_MHz": {"HSE06": -9.0, "DD-PBE0": -8.99, "r²SCAN": -8.65, "PBEsol": -9.16}, "principal_values_in_HSE06_MHz": [-28.1, -1.73, -0.41], "axis_of_b_in_HSE06": "-0.48 0.86 -0.14", "quadrupole_coupling_eQVzz/h_MHz": {"HSE06": -7.55, "DD-PBE0": -7.61, "r²SCAN": -7.56, "PBEsol": -7.17}, "η_in_HSE06": 0.34}, {"nucleus": "¹⁷O", "count": 1, "place_Å": "1.70 0.44 0.41", "from_the_nearest_atom_with_the_most_spin_Å": 1.47, "neighbours": "1 C at 1.47 Å and 3 Al at 1.94 to 2.13 Å", "spin_on_each_atom": {"HSE06": 0.042, "DD-PBE0": 0.041, "r²SCAN": 0.043, "PBEsol": 0.047}, "spin_in_its_sphere_in_HSE06": {"s": 0.001, "p": 0.021}, "isotropic_a_MHz": {"HSE06": -9.46, "DD-PBE0": -9.8, "r²SCAN": -17.6, "PBEsol": -4.76}, "core's_part_of_a_in_HSE06_MHz": 4.29, "axial_b_MHz": {"HSE06": -8.1, "DD-PBE0": -8.06, "r²SCAN": -7.71, "PBEsol": -8.38}, "principal_values_in_HSE06_MHz": [-25.7, -2.08, -0.64], "axis_of_b_in_HSE06": "-0.45 0.85 -0.27", "quadrupole_coupling_eQVzz/h_MHz": {"HSE06": -8.73, "DD-PBE0": -8.8, "r²SCAN": -8.73, "PBEsol": -8.28}, "η_in_HSE06": 0.24}, {"nucleus": "²⁷Al", "count": 1, "place_Å": "2.71 -0.64 -0.85", "from_the_nearest_atom_with_the_most_spin_Å": 2.4, "neighbours": "6 O at 1.81 to 2.03 Å", "spin_on_each_atom": {"HSE06": 0.004, "DD-PBE0": 0.004, "r²SCAN": 0.004, "PBEsol": 0.005}, "spin_in_its_sphere_in_HSE06": {"s": 0.002}, "isotropic_a_MHz": {"HSE06": 19.1, "DD-PBE0": 18.1, "r²SCAN": 18.9, "PBEsol": 23.8}, "axial_b_MHz": {"HSE06": 1.19, "DD-PBE0": 1.19, "r²SCAN": 1.17, "PBEsol": 1.24}, "principal_values_in_HSE06_MHz": [21.5, 18.1, 17.8], "axis_of_b_in_HSE06": "0.96 -0.08 -0.28", "quadrupole_coupling_eQVzz/h_MHz": {"HSE06": -3.54, "DD-PBE0": -3.57, "r²SCAN": -3.4, "PBEsol": -3.41}, "η_in_HSE06": 0.8}, {"nucleus": "²⁷Al", "count": 1, "place_Å": "2.64 -0.64 1.82", "from_the_nearest_atom_with_the_most_spin_Å": 2.9, "neighbours": "6 O at 1.82 to 2.01 Å", "spin_on_each_atom": {"HSE06": 0.006, "DD-PBE0": 0.005, "r²SCAN": 0.006, "PBEsol": 0.007}, "spin_in_its_sphere_in_HSE06": {"s": 0.002, "p": 0.003, "d": 0.001}, "isotropic_a_MHz": {"HSE06": 15.0, "DD-PBE0": 14.4, "r²SCAN": 15.6, "PBEsol": 17.8}, "axial_b_MHz": {"HSE06": 1.65, "DD-PBE0": 1.62, "r²SCAN": 1.66, "PBEsol": 1.76}, "principal_values_in_HSE06_MHz": [18.3, 13.5, 13.1], "axis_of_b_in_HSE06": "0.55 -0.40 0.73", "quadrupole_coupling_eQVzz/h_MHz": {"HSE06": 3.1, "DD-PBE0": 3.14, "r²SCAN": 2.93, "PBEsol": 2.94}, "η_in_HSE06": 0.43}, {"nucleus": "¹⁷O", "count": 1, "place_Å": "-1.35 0.80 -1.85", "from_the_nearest_atom_with_the_most_spin_Å": 2.75, "neighbours": "3 Al at 1.76 to 1.84 Å", "spin_on_each_atom": {"HSE06": 0.021, "DD-PBE0": 0.02, "r²SCAN": 0.021, "PBEsol": 0.025}, "spin_in_its_sphere_in_HSE06": {"s": 0.001, "p": 0.013}, "isotropic_a_MHz": {"HSE06": -9.94, "DD-PBE0": -10.1, "r²SCAN": -11.4, "PBEsol": -9.64}, "core's_part_of_a_in_HSE06_MHz": 2.19, "axial_b_MHz": {"HSE06": -3.2, "DD-PBE0": -3.13, "r²SCAN": -3.51, "PBEsol": -3.67}, "principal_values_in_HSE06_MHz": [-16.3, -6.9, -6.58], "axis_of_b_in_HSE06": "0.43 -0.15 0.89", "quadrupole_coupling_eQVzz/h_MHz": {"HSE06": 3.76, "DD-PBE0": 3.78, "r²SCAN": 3.58, "PBEsol": 3.48}, "η_in_HSE06": 0.51}], "agreement_between_methods": {"about": "Each is against HSE06. The overlap is 1 − Σ|s − s′|/Σ(|s| + |s′|) over all atoms, and is 1 where their spins are the same. The counts and the mean are over the shells above that have a principal value of 5 MHz or more in HSE06, and the mean is of the changes' sizes, in the principal value whose axis lies nearest to that of HSE06's largest.", "DD-PBE0": {"overlap_of_the_atoms'_spins": 0.99, "shells_with_the_same_sign_of_a": "8 of 8", "same_strongest_shell": true, "mean_change_in_the_largest_principal_value_percent": 2}, "r²SCAN": {"overlap_of_the_atoms'_spins": 0.99, "shells_with_the_same_sign_of_a": "8 of 8", "same_strongest_shell": true, "mean_change_in_the_largest_principal_value_percent": 13}, "PBEsol": {"overlap_of_the_atoms'_spins": 0.96, "shells_with_the_same_sign_of_a": "8 of 8", "same_strongest_shell": true, "mean_change_in_the_largest_principal_value_percent": 14}}, "host_crystal": {"space_group": "R-3c", "primitive_cell_Å": ["-4.7596 0.0000 0.0000", "2.3798 -4.1219 0.0000", "-2.3798 1.3740 4.3321"], "supercell_matrix": [[-2, -3, -1], [0, 2, -1], [3, 0, -1]], "nearest_image_Å": 12.7}, "run_times": ["a rough start in PBEsol or PBEsol+U, an HSE06 relaxation, and the couplings in HSE06 and then in the three other methods, in VASP (189 atoms): 3,753 s on 16 vCPUs (AMD EPYC)."]}